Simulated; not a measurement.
{"formula": "TiRu7O16", "space_group": "Immm", "property": "plasma frequency and Fermi velocity", "method": {"name": "r²SCAN", "program": "The DFT code and BoltzTraP2 26.3.1", "known_error": "In our tests on 28 metals, its plasma frequencies missed the measured ones by 13% in the median and were mostly too high, most of all in the magnets Fe and FeSn, at 1.7 and 2.6 times the measured."}, "notes": ["BoltzTraP2 interpolated the bands from 2533 irreducible k-points. The sums over the Fermi surface are at 300 K, without spin–orbit coupling. The plasma frequency is Drude's, unscreened. All electrons are taken to have one mean free path λ, which isn't calculated. Correlations that make electrons heavier are left out.", "These are the figures of the magnetic order that is given, and can change much with that order.", "The remaining notes are on the crystal's structure and ground state.", "Without a U, r²SCAN can turn an insulating oxide or halide with moments into a metal.", "r²SCAN can give a metal moments that are too large, or that the real one lacks, and can choose the wrong order."], "caution": "The crystal's structure or ground state is in some doubt; see the notes after the results.", "structure": {"cell": {"a": 6.401, "b": 6.406, "c": 12.325}, "sites": [["Ti", "2a", 0, 0, 0], ["Ru", "2c", 0.5, 0.5, 0], ["Ru", "4i", 0, 0, 0.2483], ["Ru", "4j", 0.5, 0, 0.126], ["Ru", "4j", 0.5, 0, 0.3744], ["O", "4e", 0.3061, 0, 0], ["O", "4f", 0.1958, 0.5, 0], ["O", "8l", 0, 0.1962, 0.374], ["O", "8l", 0, 0.1973, 0.1222], ["O", "8m", 0.3018, 0, 0.2499]], "relaxed_in": "r²SCAN", "starting_structure": "an ordered model of a disordered alloy, made by putting other elements into a structure from the Materials Project or the Crystallography Open Database and relaxing it with the learned potential PET-OMat"}, "values": {"plasma_frequency_eV": 2.13, "rms_fermi_velocity_1e5_m_per_s": 2.46, "resistivity_times_mean_free_path_1e-16_ohm_m2": 28.7, "lowest_plasma_frequency_eV": 1.82, "highest_plasma_frequency_eV": 2.3, "resistivity_times_mean_free_path_along_best_axis_1e-16_ohm_m2": 24.8, "resistivity_times_mean_free_path_along_worst_axis_1e-16_ohm_m2": 35.0, "spin_polarisation_of_current_percent": -18}, "ground_state": {"method": "r²SCAN", "program": "dft", "energy_above_hull_meV_per_atom": 22, "magnetic_order": "ferrimagnetic"}, "notes_on_the_results": {"notes": ["The plasma frequency is 2.30 eV along b, 2.24 along a and 1.82 along c, with a root mean square of 2.13.", "The resistivity times λ is 24.8 × 10⁻¹⁶ Ω m² along a, 28.1 along b and 35.0 along c, with a harmonic mean of 28.7.", "The mean plasma frequency is 1.36 eV for the majority spin and 1.64 eV for the minority spin, which add in squares. In these sums the two spins have 0.14 and 0.16 states per eV and atom, with root-mean-square velocities of 2.28 and 2.61 × 10⁵ m/s. With one relaxation time, the current's spin polarisation is 18%, in favour of the minority spin.", "The remaining notes are on the crystal's structure and ground state.", "The ground state leaves out spin–orbit coupling, which is strong on Ru, and can change or remove the moments, and with them the order and any gap."]}, "run_times": {"this_property": ["r²SCAN single point with band energies, 15 runs (24 atoms, 360 k-points, spin-polarised): from 28 s (bands at 58 k-points) to 3.8 min (bands at 422 k-points) on 16 vCPUs, summing to 19 min.", "BoltzTraP2, band interpolation and Boltzmann transport, 5 runs (24 atoms, 16 bands): from 6 s (140 irreducible k-points) to 44 s (2,533 irreducible k-points) on 4 vCPUs (AMD EPYC), summing to 80 s.", "Together these used 5.2 vCPU-hours."]}}